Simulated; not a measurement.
{"what": "Modifying a surface, as before an etch: added F, on bare Rh(111)", "coverage": "4 F atoms in the cell, which is 5.4 per nm², or 1/3 for each (1×1) cell of the unreconstructed face", "series": "The coverage changes, through 1, 3, 4, 6, 9, 12 and 18 in the cell.", "method": "Plane-wave PAW DFT in our DFT code, with a smooth cutoff centred on 570 eV, a shifted 4×4 mesh, a dipole correction, and Gaussian smearing of 0.2 eV, extrapolated to zero. Slabs and gases were relaxed in r²SCAN+rVV10. RPBE and rev-vdW-DF2 are single points on the r²SCAN+rVV10 structures and lattice, and of those only rev-vdW-DF2 has dispersion. The cell keeps the untreated lattice, so a modified layer can be strained. Energies have no zero-point, thermal or spin–orbit terms, and none is a barrier. Each slab's energy had a search for lower electronic states, spin-polarised ones included. Each gas is the lowest of a few shapes, in each functional's own lowest spin, which needn't be the measured ground state.", "starting_surface": "Rh₆₀, over 74.6 Å². The slab was cut from the bulk crystal, with 5 atomic layers. The lowest 2 are held at the bulk's places.", "search": "Basin hopping with short anneals, on the learned potentials PET-MAD-XS and PET-MAD-S (1.6), which have no spin, tried 7,095 structures, with the added atoms on the surface, in its bonds and beneath it. The lowest structures with other added elements were also tried here, first on a learned potential. The surface's own atoms could move, but none was added or lost. A structure didn't count if a molecule had come off, if two like added atoms had bonded, if one lay among the held atoms, or if it stood over 6 Å above the starting top. DFT calculated 16 of them and relaxed 8, with PET-MAD-S choosing the optimiser's steps. The lowest in this cell needn't be the real surface's form, nor one that it can reach.", "known_errors": "This kind's check against measurements passed for structures, and missed for energies and levels. In r²SCAN+rVV10, 25 bond lengths of adatoms on metals, Si and Ge were off by a mean 1.3% (0.03 Å), and the commonest site was right in all 30 layers, though for I on Ni(100) the lowest structure was a rebuilt one, and not the measured overlayer. It overbound H, O, Cl and I on metals by a mean 12% of the bond to the free atom (0.41 eV in 14 cases, against a mark of 8%), and by 28% in the four with a halogen. On those 14, rev-vdW-DF2 erred by 12% and RPBE by 5%. They take the lowest calculated coverage, which can be below the measured one. In r²SCAN+rVV10, eight changes of a work function, ionisation energy or electron affinity were off by a mean 38% (0.51 eV, against a mark of 25%), and 11 of 12 measured signs were right. The largest error was 87% (2.6 eV), for O on diamond, where the search found a rebuilt layer that the real surface needn't have. Against nine measured enthalpies of reactions among main-group gases, the bare electronic energies were off by a mean 2% (0.16 eV) in r²SCAN+rVV10, 8% in RPBE, 5% in rev-vdW-DF2 and 2% in HSE06. Against four of tungsten's fluorides, which also lack spin–orbit coupling, r²SCAN+rVV10 overbound by a mean 7% (0.9 eV). Removal energies haven't been checked against measurements, and aren't etch rates. They can jump by several eV between coverages, with how well the hole heals. Of about 1,600 whose remaining atoms another calculation also reached, a fifth were over 10% lower with the rest in its lowest known form. RPBE's removal energies can be far below the others'. In one test each on Si, TiN and HfO₂, relaxing the slabs in RPBE at its own volume raised them by 1, 5 and 19% (up to 0.65 eV), which closed under a fifth of that difference. A second search, twice as hard and from another seed, ended over 0.05 eV a cell above or below the first in 3 of 78 plain overlayers, and in 33 of 76 rebuilt layers. Those 33 differed by a median 3% of the mean reaction energy (0.04 eV), and four by over 10%. On the same structures and one k-point, VASP differed from our DFT code by a mean 0.7% in both 173 reaction energies (0.01 eV) and 100 removal energies (0.03 eV).", "doubts": ["Some of these results are doubtful; see the notes after them."], "lowest_structure_in_r²SCAN+rVV10": "The added atoms lie on the surface, and break none of its back bonds.", "reaction_energies_eV (negative is downhill)": [{"reaction": "1/2 F₂(g) → F(surface)", "mean_from_the_starting_surface": {"r²SCAN+rVV10": -2.81, "RPBE": -2.17, "rev-vdW-DF2": -2.53}, "methods_on_its_sign": "they agree", "mean_from_3_to_4_in_the_cell": {"r²SCAN+rVV10": -2.6, "RPBE": -2.01, "rev-vdW-DF2": -2.37}}, {"reaction": "F(g) → F(surface)", "mean_from_the_starting_surface": {"r²SCAN+rVV10": -3.67, "RPBE": -3.15, "rev-vdW-DF2": -3.71}, "methods_on_its_sign": "they agree"}, {"reaction": "HF(g) → F(surface) + 1/2 H₂(g)", "mean_from_the_starting_surface": {"r²SCAN+rVV10": 0.0, "RPBE": 0.53, "rev-vdW-DF2": 0.18}, "methods_on_its_sign": "too near zero to tell"}], "taking_off_an_atom": {"about": "The energy to take one atom of the surface into the gas, alone or with ligands from within 5 Å. PET-MAD-S ranked up to 12 unlike atoms that have enough within that reach, mostly with only their own and the nearest others, and DFT relaxed what the easiest of those left behind. That had no further search, so each value is an upper bound on its reaction's energy in this cell. A lone atom was taken from a modified site. Bonds and moves are net changes, since a like atom can drop into the hole. Only these products were tried.", "from_this_surface": [{"leaves_as": "Rh(g)", "its_unpaired_electrons_in_r²SCAN+rVV10": 3, "energy_eV": {"r²SCAN+rVV10": 6.33, "RPBE": 5.21, "rev-vdW-DF2": 6.56}, "methods_on_the_sign": "they agree", "bonds_cut": {"Rh–Rh": 9, "Rh–F": 1}, "atoms_tried": 6, "largest_move_of_the_rest_Å": 0.27, "doubts": ["Some of these results are doubtful; see the notes after them."], "notes_on_the_results": {"doubts": ["It's magnetic in r²SCAN+rVV10 (6.6 μB over all atoms) but hardly or not at all in RPBE, so that may be r²SCAN's known excess of magnetism."]}}, {"leaves_as": "RhF₃(g)", "its_unpaired_electrons_in_r²SCAN+rVV10": 2, "energy_eV": {"r²SCAN+rVV10": 5.86, "RPBE": 3.42, "rev-vdW-DF2": 5.28}, "methods_on_the_sign": "they agree", "bonds_cut": {"Rh–Rh": 9, "Rh–F": 7}, "its_ligands": "It had 1 of its 3 ligands, and took 2 from other atoms.", "atoms_tried": 7, "largest_move_of_the_rest_Å": 1.43, "doubts": ["Some of these results are doubtful; see the notes after them."], "with_the_rest_in_its_lowest_known_form": {"about": "Another calculation reached a lower structure of the remaining atoms, by taking Rh off the surface with added F (1 in the cell). Getting there from this one may take several hops, which weren't calculated.", "energy_eV": {"r²SCAN+rVV10": 5.72, "RPBE": 3.34, "rev-vdW-DF2": 5.17}, "doubts": ["Some of these results are doubtful; see the notes after them."], "notes_on_the_results": {"doubts": ["It's magnetic in r²SCAN+rVV10 (9.0 μB over all atoms) but hardly or not at all in RPBE, so that may be r²SCAN's known excess of magnetism.", "In r²SCAN+rVV10 the program warned of: unconfirmed state.", "In RPBE the program warned of: unconfirmed state.", "In rev-vdW-DF2 the program warned of: unconfirmed state."]}}, "notes_on_the_results": {"doubts": ["It's magnetic in r²SCAN+rVV10 (8.4 μB over all atoms) but hardly or not at all in RPBE, so that may be r²SCAN's known excess of magnetism.", "In r²SCAN+rVV10 the program warned of: unconfirmed state.", "In RPBE the program warned of: unconfirmed state.", "In rev-vdW-DF2 the program warned of: unconfirmed state."]}}], "from_the_starting_surface": [{"leaves_as": "Rh(g)", "its_unpaired_electrons_in_r²SCAN+rVV10": 3, "energy_eV": {"r²SCAN+rVV10": 7.18, "RPBE": 6.11, "rev-vdW-DF2": 7.41}, "methods_on_the_sign": "they agree", "bonds_cut": {"Rh–Rh": 9}, "atoms_tried": 1, "largest_move_of_the_rest_Å": 0.04, "doubts": ["Some of these results are doubtful; see the notes after them."], "notes_on_the_results": {"doubts": ["It's magnetic in r²SCAN+rVV10 (10.7 μB over all atoms) but hardly or not at all in RPBE, so that may be r²SCAN's known excess of magnetism.", "In r²SCAN+rVV10 the program warned of: unconfirmed state.", "In RPBE the program warned of: unconfirmed state.", "In rev-vdW-DF2 the program warned of: unconfirmed state."]}}]}, "the_modified_layer": {"about": "All in r²SCAN+rVV10, as means over each group. For the surface's own atoms, two numbers are the values before and after the modification. Bonds are judged by distance. A back bond joins two of the starting surface's atoms, other than H and terminal groups, and counts as broken once it's 25% longer or another atom has gone into it. ICOHP (more negative for a stronger covalent bond, and not a bond energy) and the bond order ICOBI come from our DFT code's own, still provisional projection, and compare only between bonds of the same elements. Bader's charges are left out where their basins are in doubt. Löwdin's depend on the projection, and show only trends.", "added_atoms": [{"atoms": "2 F, bonded to 3 Rh, in an fcc hollow", "height_over_those_Å": 1.57, "Bader_charge_e": -0.62, "Löwdin_charge_e": -0.53, "F–Rh": {"length_Å": 2.217, "range_Å": [2.13, 2.28], "ICOHP_eV": -1.33, "ICOBI": 0.16}}, {"atoms": "2 F, bonded to 2 Rh", "height_over_those_Å": 1.62, "Bader_charge_e": -0.62, "Löwdin_charge_e": -0.52, "F–Rh": {"length_Å": 2.124, "ICOHP_eV": -1.78, "ICOBI": 0.22}}], "lowest_and_highest_added_atom_over_the_starting_top_Å": [1.55, 1.65], "mean_distance_to_the_nearest_like_added_atom_Å": {"F": 3.44}, "the_surface's_atoms": [{"atoms": "10 Rh, bonded to 1 F of the added atoms", "rise_Å": 0.01, "Bader_charge_e": [-0.05, 0.2], "change_of_Löwdin_charge_e": 0.19, "size_of_the_Hirshfeld_moment_μB": [0.26, 0.02], "back_bonds_an_atom": {"before": 9.0, "kept": 9.0}, "kept_back_bonds": {"to": "Rh", "length_Å": [2.668, 2.668], "ICOHP_eV": [-1.27, -1.19], "ICOBI": [0.255, 0.236]}}], "broken_back_bonds_in_the_cell": 0, "the_cell's_net_and_summed_absolute_moments_μB": {"before": [8.81, 10.3], "after": [4.36, 6.5], "note": "5.4 of that last sum lies on the held atoms at the slab's back, and not in the modified layer."}}, "levels_eV": {"work_function_before_and_after": {"r²SCAN+rVV10": [5.24, 6.31], "RPBE": [4.99, 5.96], "rev-vdW-DF2": [5.44, 6.38]}, "its_change": {"r²SCAN+rVV10": 1.07, "RPBE": 0.97, "rev-vdW-DF2": 0.93}}, "other_structures": {"others_that_r²SCAN+rVV10_relaxed_to_within_0.01_to_0.2_eV_a_cell": 5, "some_with_other_sites_or_bonds (which needn't be the next lowest)": [{"r²SCAN+rVV10_energy_above_this_one_eV_a_cell": 0.01, "added_atoms": "3 F bonded to 3 Rh, in an fcc hollow; 1 F bonded to 1 Rh. Broken bonds of the surface's own: 0."}, {"r²SCAN+rVV10_energy_above_this_one_eV_a_cell": 0.34, "added_atoms": "2 F bonded to 2 Rh; 2 F bonded to 3 Rh. Broken bonds of the surface's own: 34. New ones: 34."}]}, "structure": {"about": "Relaxed in r²SCAN+rVV10, in Cartesian Å, and without its 36 deepest atoms.", "cell": [[9.279, 0.0, 0.0], [-4.639, 8.036, 0.0], [0.0, 0.0, 28.0]], "added": ["F 0.24 0.41 12.35", "F 4.86 2.30 12.34", "F 0.01 5.36 12.27", "F 4.75 5.37 12.25"], "others": ["Rh -0.76 1.36 10.73", "Rh 3.88 1.32 10.73", "Rh 1.56 0.04 10.73", "Rh 6.20 2.64 10.73", "Rh -0.79 4.00 10.71", "Rh -0.79 6.72 10.71", "Rh 1.54 5.36 10.69", "Rh -3.08 5.36 10.69", "Rh 3.83 6.70 10.68", "Rh 3.83 4.01 10.68", "Rh 1.54 8.02 10.66", "Rh 1.54 2.69 10.66", "Rh 3.09 0.00 8.65", "Rh 7.72 2.67 8.65", "Rh 3.07 5.36 8.59", "Rh -1.58 5.36 8.57", "Rh 3.10 8.03 8.57", "Rh 3.10 2.68 8.56", "Rh 5.41 4.01 8.52", "Rh -3.86 6.70 8.52", "Rh 0.75 6.70 8.52", "Rh 0.75 4.02 8.52", "Rh 5.41 1.33 8.52", "Rh 0.77 1.34 8.52"]}, "notes_on_the_results": {"doubts": ["It's magnetic in r²SCAN+rVV10 (6.5 μB over all atoms) but hardly or not at all in RPBE, so that may be r²SCAN's known excess of magnetism.", "Of the starting surface: It's magnetic in r²SCAN+rVV10 (10.3 μB over all atoms) but hardly or not at all in RPBE, so that may be r²SCAN's known excess of magnetism."]}, "run_times": ["r²SCAN+rVV10 relaxation of the starting surface in our DFT code, with other functionals' single points (60 atoms): 2,460 s on 16 vCPUs (AMD EPYC).", "r²SCAN+rVV10 relaxations of a gas in our DFT code, with other functionals' single points, 6 runs (1 to 4 atoms): 29 to 2,382 s each on 8 vCPUs (AMD EPYC).", "relaxations with the treatment undone, on the learned potential PET-MAD-S (1.6): 22 s on 32 vCPUs (AMD EPYC).", "r²SCAN+rVV10 relaxations of the surfaces that products leave behind, in our DFT code, with other functionals' single points, 2 runs (59 to 63 atoms): 1,596 to 10,781 s each on 32 vCPUs (AMD EPYC, Intel Xeon).", "basin hopping on the learned potentials PET-MAD-XS and PET-MAD-S (1.6), 2 runs (64 atoms): 552 to 628 s each on 16 vCPUs (Intel Xeon).", "r²SCAN+rVV10 relaxations of a coverage's candidates in our DFT code, with other functionals' single points (64 atoms): 11,731 s on 32 vCPUs (Intel Xeon).", "relaxations with a learned potential, and not DFT (64 atoms): 2 s on one shared H100."]}